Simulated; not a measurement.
{"formula": "Li8Sb2S", "space_group": "Immm", "property": "orbital make-up of the electronic states", "method": {"name": "r²SCAN, with Löwdin's projections of the states", "program": "our DFT code", "known_error": "In our tests on 61 crystals, our DFT code and VASP agreed within 0.05 eV on a centre and 1 point on a share nine times in ten, but another choice of orbitals often changes a share by 10 to 60% of itself, and typically moves a centre by 0.1 eV, or by 0.3 for an early metal's d and 0.7 for a metal's p."}, "notes": ["Our DFT code projects the states on free atoms' orbitals, made orthogonal by Löwdin's method, and our own script averages over energy, so counts and shares are approximate.", "A shell's centre is the mean energy of the middle 80% of its filled states, over all its element's atoms, and its marks are the means around their 10% and 90% points. Its count includes its share of the bonds, so a formally empty shell has one too.", "Energies are from the valence-band top, and states are counted down to −17 eV. A shell may have gaps between its marks, so its centre is a mean and needn't be a level. Weight in a distant band can pull a mark far out, and the centre too.", "The shares of the highest filled and the lowest empty state are means over any states that are degenerate with them. Those within 0.3 eV can differ, since a flatter band nearby can outweigh that state.", "These states are calculated without spin–orbit coupling, which would split Sb 5p."], "caution": "Some of these results are doubtful; see the notes after them.", "structure": {"cell": {"a": 4.619, "b": 5.983, "c": 14.077}, "sites": [["Li", "4g", 0, 0.2463, 0], ["Li", "4i", 0, 0, 0.2082], ["Li", "8l", 0, 0.2527, 0.3651], ["Sb", "4j", 0.5, 0, 0.3285], ["S", "2b", 0, 0.5, 0.5]], "relaxed_in": "r²SCAN", "starting_structure": "a calculated one from the Alexandria database"}, "values": {"filled_shells": {"Sb 5s": {"electrons_per_atom": 1.6, "centre_eV": -8.59, "lower_mark_eV": -9.0, "upper_mark_eV": -7.1}, "Sb 5p": {"electrons_per_atom": 4.9, "centre_eV": -1.64, "lower_mark_eV": -3.0, "upper_mark_eV": -0.6}, "S 3p": {"electrons_per_atom": 5.4, "centre_eV": -3.47, "lower_mark_eV": -4.0, "upper_mark_eV": -2.1}}, "shares_within_0.3_eV_of_the_valence_band_top_percent": {"Sb 5p": 92, "S 3p": 2, "the rest": 6}, "shares_within_0.3_eV_of_the_conduction_band_bottom_percent": {"Sb 5p": 6, "S 3p": 1, "Sb 5s": 1, "the rest": 93}, "shares_of_the_highest_filled_state_percent": {"Sb 5p": 96, "the rest": 4}, "shares_of_the_lowest_empty_state_percent": {"Sb 5p": 4, "Sb 5s": 1, "the rest": 96}}, "ground_state": {"method": "r²SCAN", "program": "our DFT code", "energy_above_hull_meV_per_atom": 51, "magnetic_order": "none"}, "notes_on_the_results": {"notes": ["The rest of the states lies in shells that aren't named, such as most elements' outer s, or in no orbital, as between the atoms. At the conduction-band bottom it is so large that the named shells are a poor description. Most metals' empty p shells aren't projected on, so their neighbours' counts and shares take in part of that weight.", "The remaining notes are on the crystal's structure and ground state.", "Learned potentials relaxed some other structures of this formula and put them higher, and DFT didn't calculate them, so one may still be lower.", "Without spin–orbit coupling, a narrow gap in r²SCAN of a compound of Sb, Te, Hg or Tl can be too wide as well as too narrow."]}, "run_times": {"this_property": ["Our DFT code, r²SCAN single point with density of states (11 atoms, 6×6×6 k-mesh, 13×13×13 k-mesh for the density of states): 20 s on 16 vCPUs (Intel Xeon)."]}}